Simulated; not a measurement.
{"formula": "Ag2IrO5", "space_group": "C2/c", "property": "relaxed structure and formation energy", "method": {"name": "r²SCAN", "program": "our DFT code", "known_error": "On oxides and halides in our tests, it missed measured formation enthalpies by 0.07 eV per atom and volumes by 1% on average. Its competing phases and elements may have used any of our builds. Put on one zero, their energies agreed within 0.13 meV per atom in nine of ten, but about one magnetic run in fifty ended in another state."}, "notes": ["A learned potential took the relaxation's first steps, and DFT finished it. No distortion of lower symmetry was looked for, except any that an order of spins or orbitals brings, so the crystal may be unstable against one.", "The values with spin–orbit coupling rest on a further run, with no atom moved. All the others leave it out. In our tests on six compounds, our DFT code and VASP differed by 0.01 eV per atom on average in the coupling's effect on the formation energy.", "The hull is built from a list of measured and predicted phases of these elements, in the same method. Most of those were relaxed by a learned potential and then loosely by DFT, which in a few left the potential's cell as it was.", "In our tests the cohesive energies of 22 transition metals missed by 0.4 eV per atom on average, and a compound carries its elements' errors in proportion.", "The states at the Fermi level are averaged over about 0.1 eV.", "A label such as O1 counts that element's sites, in the structure's order.", "The formation energy is relative to fcc Ag, fcc Ir and O₂ molecules.", "Our list of phases has no other structure of this formula, so none was compared."], "caution": "Some of these results are doubtful; see the notes after them.", "values": {"formation_energy_eV_per_atom": -0.384, "energy_above_hull_meV_per_atom": 69, "cohesive_energy_eV_per_atom": 3.77, "band_gap_eV": 0.0, "states_at_fermi_level_per_eV_per_atom": 0.41, "unenhanced_sommerfeld_coefficient_mJ_per_K2_per_mol_of_atoms": 0.96, "density_g_per_cm3": 8.35, "volume_Å3_per_atom": 12.13, "magnetic_order": "none", "formation_energy_with_spin_orbit_eV_per_atom": -0.397, "band_gap_with_spin_orbit_eV": 0.0, "states_at_fermi_level_with_spin_orbit_per_eV_per_atom": 0.38, "dimensions_of_bonding": 3, "is_polar": false, "nearest_neighbours_Å": {"Ir–O": 1.89, "Ag–O": 2.12}, "neighbours": {"Ag": "7 O at 2.12 to 2.75 Å and 1 Ag at 3.01 Å", "Ir": "6 O (2 at 1.89 and 4 at 1.90 Å) [IrO₆ octahedron, angles 83 to 97°]", "O1": "2 Ir at 1.90 Å (148° apart) and 2 Ag at 2.54 Å", "O2": "1 Ir at 1.90 Å and 3 Ag (1 at 2.12, 1 at 2.27 and 1 at 2.75 Å)", "O3": "1 Ir at 1.89 Å and 3 Ag (1 at 2.17, 1 at 2.42 and 1 at 2.47 Å)"}, "shortest_distances_of_other_pairs_Å": {"Ag–Ir": 3.47, "Ir–Ir": 3.64}, "lowest_mixture_of_other_formulas": [{"formula": "Ag2Ir2O7", "space_group": "Fd-3m", "share_of_atoms": 0.688, "formation_energy_eV_per_atom": -0.6, "structure_is_from": "Alexandria"}, {"formula": "AgO", "space_group": "P2_1/c", "share_of_atoms": 0.25, "formation_energy_eV_per_atom": -0.156, "structure_is_from": "the Materials Project"}, {"formula": "O2", "space_group": "C2/m", "share_of_atoms": 0.062, "formation_energy_eV_per_atom": -0.028, "structure_is_from": "the Materials Project"}], "energy_above_that_mixture_meV_per_atom": 69}, "structure": {"cell": {"a": 10.816, "b": 5.222, "c": 7.288, "beta": 109.47}, "sites": [["Ag", "8f", 0.1473, 0.4922, 0.317], ["Ir", "4a", 0, 0, 0], ["O", "4e", 0, 0.1002, 0.25], ["O", "8f", 0.1243, 0.27, 0.04], ["O", "8f", 0.1405, 0.2345, 0.5901]], "relaxed_in": "r²SCAN", "before_relaxation": {"source": "a calculated one from the Alexandria database", "space_group": "C2/c", "cell": {"a": 11.07, "b": 5.302, "c": 7.374, "beta": 109.3}, "sites": [["Ag", "8f", 0.1479, 0.4919, 0.3184], ["Ir", "4a", 0, 0, 0], ["O", "4e", 0, 0.1012, 0.25], ["O", "8f", 0.124, 0.2663, 0.0398], ["O", "8f", 0.1387, 0.238, 0.5885]]}}, "notes_on_the_results": {"notes": ["Through its 7 O, Ag shares edges with 6 Ag and 3 Ir, and corners with 1 Ag and 2 Ir. Through its 6 O, Ir shares edges with 6 Ag, and corners with 4 Ag and 2 Ir (Ir–O–Ir 148°).", "No lower state came from starting with parallel or opposed spins.", "By the formula's charges, there are holes on its Ag or its anions, which r²SCAN may spread too far. So the real crystal may have moments or a gap, as most other salts with such holes do in our calculations."]}, "run_times": {"relaxation_and_ground_state": ["The learned potential PET-MAD, first guess at the structure, which DFT may not use (16 atoms): 13 s on 4 vCPUs (AMD EPYC).", "Our DFT code, r²SCAN single point, 5 runs (16 atoms): from 12 s (108 k-points, light settings) to 20 s (60 k-points, spin-polarised) on 4 vCPUs (AMD EPYC), summing to 71 s.", "Our DFT code, r²SCAN single point, 14 runs: from 8 s to 32 s (both of those: 32 atoms, 60 k-points, spin-polarised, light settings) on 16 vCPUs (AMD EPYC), summing to 3.2 min.", "Our DFT code, r²SCAN relaxation (16 atoms, 200 k-points, 7 steps): 13 s on 16 vCPUs (AMD EPYC).", "Our DFT code, r²SCAN single point with band energies (16 atoms, 240 k-points, bands at 346 k-points): 19 s on 16 vCPUs (AMD EPYC).", "Our DFT code, r²SCAN single point with density of states (16 atoms, 108 k-points, 864-point k-mesh for the density of states): 14 s on 16 vCPUs (AMD EPYC).", "Our DFT code, r²SCAN+SOC single point with density of states (16 atoms, 108 k-points, 864-point k-mesh for the density of states): 47 s on 16 vCPUs (AMD EPYC).", "Together these used 82 vCPU-minutes."]}}